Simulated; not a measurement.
{"formula": "CuScGeSe3", "space_group": "Cmcm", "property": "orbital make-up of the electronic states", "method": {"name": "r²SCAN, with Löwdin's projections of the states", "program": "our DFT code", "known_error": "In our tests on 61 crystals, our DFT code and VASP agreed within 0.05 eV on a centre and 1 point on a share nine times in ten, but another choice of orbitals often changes a share by 10 to 60% of itself, and typically moves a centre by 0.1 eV, or by 0.3 for an early metal's d and 0.7 for a metal's p."}, "notes": ["Our DFT code projects the states on free atoms' orbitals, made orthogonal by Löwdin's method, and our own script averages over energy, so counts and shares are approximate.", "A shell's centre is the mean energy of the middle 80% of its filled states, over all its element's atoms, and its marks are the means around their 10% and 90% points. Its count includes its share of the bonds, so a formally empty shell has one too.", "Energies are from the valence-band top, and states are counted down to −12 eV, or −17 for Sc 3d, Ge 4s, Ge 4p and Se 4p. A shell may have gaps between its marks, so its centre is a mean and needn't be a level. Weight in a distant band can pull a mark far out, and the centre too.", "The shares of the highest filled and the lowest empty state are means over any states that are degenerate with them. Those within 0.3 eV can differ, since a flatter band nearby can outweigh that state.", "The rest of the states lies in shells that aren't named, such as most elements' outer s, or in no orbital, as between the atoms. Most metals' empty p shells aren't projected on, so their neighbours' counts and shares take in part of that weight.", "The d shell of Sc is wide enough to take in part of the neighbours' states, so its weight in the filled states can be too high.", "These states are calculated without spin–orbit coupling, which would split Se 4p.", "The remaining notes are on the crystal's structure and ground state.", "r²SCAN puts Cu's and Ag's filled d levels too high, so such a compound's gap is typically 0.6 to 1.1 eV too narrow, and can close."], "caution": "The crystal's structure or ground state is in some doubt; see the notes after the results.", "structure": {"cell": {"a": 3.781, "b": 13.653, "c": 10.18}, "sites": [["Cu", "4c", 0, 0.4621, 0.25], ["Sc", "4a", 0, 0, 0], ["Ge", "4c", 0, 0.8138, 0.25], ["Se", "4c", 0, 0.0737, 0.25], ["Se", "8f", 0, 0.361, 0.0542]], "relaxed_in": "r²SCAN", "starting_structure": "a calculated one from the Open Quantum Materials Database"}, "values": {"filled_shells": {"Cu 3d": {"electrons_per_atom": 9.6, "centre_eV": -3.17, "lower_mark_eV": -4.4, "upper_mark_eV": -1.6}, "Sc 3d": {"electrons_per_atom": 1.7, "centre_eV": null, "lower_mark_eV": null, "upper_mark_eV": -1.3}, "Ge 4s": {"electrons_per_atom": 1.9, "centre_eV": -7.63, "lower_mark_eV": -10.3, "upper_mark_eV": -2.2}, "Ge 4p": {"electrons_per_atom": 1.9, "centre_eV": null, "lower_mark_eV": null, "upper_mark_eV": -1.8}, "Se 4p": {"electrons_per_atom": 4.6, "centre_eV": -3.23, "lower_mark_eV": -5.5, "upper_mark_eV": -1.2}}, "shares_within_0.3_eV_of_the_valence_band_top_percent": {"Se 4p": 71, "Cu 3d": 20, "Sc 3d": 4, "Ge 4p": 1, "Ge 4s": 1, "the rest": 3}, "shares_within_0.3_eV_of_the_conduction_band_bottom_percent": {"Ge 4p": 41, "Se 4p": 26, "Sc 3d": 16, "Cu 3d": 8, "Ge 4s": 3, "the rest": 6}, "shares_of_the_highest_filled_state_percent": {"Se 4p": 78, "Cu 3d": 20, "the rest": 2}, "shares_of_the_lowest_empty_state_percent": {"Ge 4p": 55, "Se 4p": 20, "Cu 3d": 8, "Sc 3d": 7, "Ge 4s": 3, "the rest": 6}}, "ground_state": {"method": "r²SCAN", "program": "our DFT code", "energy_above_hull_meV_per_atom": 140, "magnetic_order": "none"}, "notes_on_the_results": {"notes": ["Part of Sc 3d lies far down, among the s bands, which pull its lower mark down to −9.2 eV, and can pull its centre too, which comes out at −3.10 eV, so neither is given as a value.", "Part of Ge 4p lies far down, among the s bands, which pull its lower mark down to −11.3 eV, and can pull its centre too, which comes out at −4.37 eV, so neither is given as a value.", "The remaining notes are on the crystal's structure and ground state.", "The crystal's relaxation moved far from the starting structure."]}, "run_times": {"this_property": ["Our DFT code, r²SCAN single point with density of states (12 atoms, 192 k-points, 1,350-point k-mesh for the density of states): 40 s on 16 vCPUs (AMD EPYC)."]}}